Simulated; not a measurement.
{"formula": "VCrPt3", "space_group": "C2/c", "property": "Bader charges", "method": {"name": "r²SCAN, with Bader's analysis of the density", "program": "our DFT code", "known_error": "In our tests on over 100 crystals, our DFT code's and VASP's mean charges of an element differed by 0.01 e in the median, and by about 0.3 e at most, in perchlorates, where our DFT code's match a calculation with all the electrons."}, "notes": ["Sites are numbered by element in the order of the structure's list, and are given only where an element's atoms differ by 0.05 e or more.", "A Bader charge is not an oxidation state: in a salt it's usually smaller, and in an alloy it also counts how the atoms share the space.", "Our own script averages the atoms' charges, and gives any maximum of the density on a bond between two like atoms of a non-metal or metalloid to those atoms.", "Electrons between the atoms, as in an electride, count as an atom's unless the density has a maximum there.", "The values leave out spin–orbit coupling.", "The remaining notes are on the crystal's structure and ground state.", "r²SCAN puts the magnetic metals Cr, Fe and Co too low in energy beside many of their compounds, so one that has been made can seem unstable, most of all where that element is among its competing phases.", "r²SCAN can give a metal moments that are too large, or that the real one lacks, and can choose the wrong order."], "caution": "The crystal's structure or ground state is in some doubt; see the notes after the results.", "values": {"mean_charges_e": {"V": 1.26, "Cr": 0.99, "Pt": -0.75}, "charges_of_unlike_sites_e": {"Pt1": -0.62, "Pt2": -0.98, "Pt3": -0.66}, "mean_basin_volumes_Å3": {"V": 9.6, "Cr": 10.0, "Pt": 17.8}}, "structure": {"cell": {"a": 4.708, "b": 13.919, "c": 4.698, "beta": 108.73}, "sites": [["V", "4e", 0, 0.1454, 0.25], ["Cr", "4e", 0, 0.3518, 0.25], ["Pt", "4e", 0, 0.5549, 0.25], ["Pt", "4e", 0, 0.7494, 0.25], ["Pt", "4e", 0, 0.9455, 0.25]], "relaxed_in": "r²SCAN", "starting_structure": "a calculated one from the Alexandria database"}, "ground_state": {"method": "r²SCAN", "program": "our DFT code", "energy_above_hull_meV_per_atom": 60, "magnetic_order": "antiferromagnetic"}, "notes_on_the_results": {"notes": ["The remaining notes are on the crystal's structure and ground state.", "In its magnetic order, a distortion shifts atoms by up to 0.01 Å, which is averaged out in the structure that is given."]}, "run_times": {"this_property": ["Our DFT code, r²SCAN single point with Bader charges (20 atoms, 315 k-points, spin-polarised): 1.8 min on 16 vCPUs (AMD EPYC)."]}}